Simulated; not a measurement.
{"formula": "Ca2Ag4Al5", "space_group": "Fmmm", "property": "plasma frequency and Fermi velocity", "method": {"name": "r²SCAN", "program": "The DFT code and BoltzTraP2 26.3.1", "known_error": "In our tests on 28 metals, its plasma frequencies missed the measured ones by 13% in the median and were mostly too high, most of all in the magnets Fe and FeSn, at 1.7 and 2.6 times the measured."}, "notes": ["BoltzTraP2 interpolated the bands from 433 irreducible k-points. The sums over the Fermi surface are at 300 K, without spin–orbit coupling. The plasma frequency is Drude's, unscreened. All electrons are taken to have one mean free path λ, which isn't calculated. Correlations that make electrons heavier are left out."], "values": {"plasma_frequency_eV": 3.54, "rms_fermi_velocity_1e5_m_per_s": 6.2, "resistivity_times_mean_free_path_1e-16_ohm_m2": 25.9, "lowest_plasma_frequency_eV": 2.94, "highest_plasma_frequency_eV": 3.94, "resistivity_times_mean_free_path_along_best_axis_1e-16_ohm_m2": 21.9, "resistivity_times_mean_free_path_along_worst_axis_1e-16_ohm_m2": 33.9}, "structure": {"cell": {"a": 5.46, "b": 9.471, "c": 17.239}, "sites": [["Ca", "8i", 0, 0, 0.379], ["Ag", "16m", 0, 0.1634, 0.1297], ["Al", "4a", 0, 0, 0], ["Al", "8e", 0.25, 0.25, 0], ["Al", "8f", 0.25, 0.25, 0.25]], "relaxed_in": "r²SCAN", "starting_structure": "a calculated one from the Alexandria database"}, "ground_state": {"method": "r²SCAN", "program": "dft", "energy_above_hull_meV_per_atom": 55, "magnetic_order": "none"}, "notes_on_the_results": {"notes": ["The plasma frequency is 3.94 eV along a, 3.66 along b and 2.94 along c, with a root mean square of 3.54. On their own k-mesh, these sums have 0.25 states per eV and atom at the Fermi level.", "The resistivity times λ is 21.9 × 10⁻¹⁶ Ω m² along a, 24.7 along b and 33.9 along c, with a harmonic mean of 25.9."]}, "run_times": {"this_property": ["r²SCAN single point with band energies, 5 runs (11 atoms, 240 k-points): from 9 s (bands at 70 k-points) to 21 s (bands at 320 k-points) on 16 vCPUs (AMD EPYC), summing to 84 s.", "BoltzTraP2, band interpolation and Boltzmann transport, 3 runs (11 atoms, 5 bands): from 6 s (70 irreducible k-points) to 8 s (433 irreducible k-points) on 4 vCPUs (AMD EPYC), summing to 21 s.", "Together these used 24 vCPU-minutes."]}}